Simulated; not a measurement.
{"material": "amorphous Si₀.₆Ga₀.₄O₁.₈ on Si", "family": "amorphous insulators on silicon, germanium and other cubic channels", "design": {"channel": "Si", "host": "Si", "guest": "Ga", "share": 0.4, "nitrogen": 0}, "what": "one periodic stack of amorphous Si₀.₆Ga₀.₄O₁.₈ and Si(001), with two interfaces", "formula": "Ga18O97Si115", "method": "A stack is periodic, with two abrupt interfaces on Si(001), and has no native oxide, interlayer, hydrogen or fixed charge. The insulator has just enough extra anions to take the electrons of the faces' cut bonds. The insulator was melted and quenched between the faces by the learned potential PET-MAD, with every mass set to 25 u, under restraints that keep the channel whole, its back bonds free of anions, the anions apart and the film unpolarised. Then r²SCAN relaxed it for up to about eight steps at one k-point, with the channel's inner planes held, and lined up the two sides by the potentials at their atoms. The insulator's edges are medians over 6 cells of the glass alone, which PET-MAD quenched and r²SCAN relaxed. They are from PBE0 with 1/ε∞ of exact exchange, in one snapshot of PET-MAD's zero-point and 300 K vibrations. The channel's edges are HSE06's at r²SCAN's lattice, with the valence edge raised as spin–orbit coupling raises r²SCAN's. The code is our DFT code, but for the channel's lattice and spin–orbit shift and the glass's ε∞, which are VASP's.", "check_against_measurements": {"summary": "This method failed its check, against internal photoemission from one group on 12 channels and photoemission from seven groups on silicon. Between channels, a change in the insulator's conduction edge over the channel's valence edge was 0.68 eV off (root mean square), where 0.5 was allowed and predicting no change gives 0.70. A change of insulator was 0.69 eV off for electrons, against 0.64, and 0.87 for holes, against 0.92. Without silica, both were about twice as far off as predicting no change. Against internal photoemission, the conduction edges of insulators other than silica lay 0.5 eV too low on silicon, on average, and 0.5 eV too high on germanium. Barriers for holes were 0.7 eV too high on average, and Al₂O₃'s and HfO₂'s on silicon 0.9 to 2.3 eV too high. Nine of the alloy channels weren't compared, SiGe among them. The channel's gap, which the barrier for electrons subtracts, is unchecked, as are the density, the permittivity and the bonds.", "properties": {}}, "caveats": ["The potential feels no long-range field, and it sets where the ions near the interface end up, and so the interface's dipole. Melting eight pairs again in r²SCAN moved their mean barriers by up to 0.7 eV, and the standard errors leave that out.", "A stack has a gap if r²SCAN gives it over 0.3 eV at its one k-point. The others are averaged in, and the mean is unsound if they are the majority.", "By our own rule, a cell is partly crystallised if its cations' strongest Bragg peak is over half a perfect crystal's. Glassy ones have 0.15 to 0.4 of it, and some lie between.", "The hybrid's gaps of these glasses can miss those of real films by about 2 eV either way. Silica's is 9.9 eV against a measured 8.9 (Afanas'ev and Stesmans, 2000)."], "against_photoemission": "This very pair wasn't compared. In the check's Si₀.₆Hf₀.₄O₂ on Si, the insulator's conduction edge over the channel's valence edge is 0.28 eV above one group's measured value, and the barrier for holes is 1.22 eV above one group's measured value. In the check's SiO₂ on Si, the insulator's conduction edge over the channel's valence edge is 0.11 eV below the median of 3 series of measurements (whose values span 0.2 eV), and the barrier for holes is 1.13 eV above the median of 5 series of measurements (whose values span 0.5 eV). This design may miss by another amount.", "this_stack": {"electron_barrier_ev": 2.025, "hole_barrier_ev": 4.171, "r2scan_gap_at_one_k_point_ev": 0.044}, "mean_of_all_stacks": {"electron_barrier_ev": 1.903, "hole_barrier_ev": 4.294, "percent_with_a_gap": 50.0}, "partly_crystallised": false, "strongest_bragg_peak_of_the_cations": 0.211, "mean_atom_of_the_channel_faces": {"bonds_to_insulator_anions": 2.125, "bonds_to_insulator_cations": 0.0, "bonds_along_the_face": 0.0, "share_with_under_four_bonds": 0.0}, "largest_force_left_ev_angstrom": 0.076, "quench_ps": 13.8, "structure_from_learned_potential": {"lattice_angstrom": [[10.88, 0.0, 0.0], [0.0, 10.88, 0.0], [0.0, 0.0, 32.175]], "sites_fractional": [["Si", 0.0033, 0.9895, 0.4169], ["Si", 0.1568, 0.2231, 0.4332], ["Si", 0.9775, 0.4718, 0.4218], ["Si", 0.2503, 0.7745, 0.4226], ["Si", 0.4793, 0.9622, 0.426], ["Si", 0.7632, 0.2734, 0.4258], ["Si", 0.5114, 0.515, 0.4198], ["Si", 0.7114, 0.7272, 0.4273], ["Si", 0.1073, 0.3596, 0.3783], ["Si", 0.3821, 0.13, 0.3916], ["Si", 0.1233, 0.8712, 0.3741], ["Si", 0.3612, 0.6224, 0.3825], ["Si", 0.6276, 0.3774, 0.38], ["Si", 0.8637, 0.1215, 0.3828], ["Si", 0.6167, 0.8668, 0.3801], ["Si", 0.8709, 0.6286, 0.3862], ["Si", 0.9868, 0.2386, 0.3364], ["Si", 0.2546, 0.0082, 0.3403], ["Si", 0.9937, 0.7432, 0.3381], ["Si", 0.2432, 0.4922, 0.3398], ["Si", 0.4988, 0.2492, 0.3411], ["Si", 0.7438, 0.996, 0.3395], ["Si", 0.4912, 0.7428, 0.3381], ["Si", 0.7532, 0.5036, 0.3391], ["Si", 0.125, 0.125, 0.2959], ["Si", 0.375, 0.375, 0.2959], ["Si", 0.125, 0.625, 0.2959], ["Si", 0.375, 0.875, 0.2959], ["Si", 0.625, 0.125, 0.2959], ["Si", 0.875, 0.375, 0.2959], ["Si", 0.625, 0.625, 0.2959], ["Si", 0.875, 0.875, 0.2959], ["Si", 0.0, 0.0, 0.2536], ["Si", 0.25, 0.25, 0.2536], ["Si", 0.0, 0.5, 0.2536], ["Si", 0.25, 0.75, 0.2536], ["Si", 0.5, 0.0, 0.2536], ["Si", 0.75, 0.25, 0.2536], ["Si", 0.5, 0.5, 0.2536], ["Si", 0.75, 0.75, 0.2536], ["Si", 0.125, 0.375, 0.2113], ["Si", 0.375, 0.125, 0.2113], ["Si", 0.125, 0.875, 0.2113], ["Si", 0.375, 0.625, 0.2113], ["Si", 0.625, 0.375, 0.2113], ["Si", 0.875, 0.125, 0.2113], ["Si", 0.625, 0.875, 0.2113], ["Si", 0.875, 0.625, 0.2113], ["Si", 0.0, 0.25, 0.1691], ["Si", 0.25, 0.0, 0.1691], ["Si", 0.0, 0.75, 0.1691], ["Si", 0.25, 0.5, 0.1691], ["Si", 0.5, 0.25, 0.1691], ["Si", 0.75, 0.0, 0.1691], ["Si", 0.5, 0.75, 0.1691], ["Si", 0.75, 0.5, 0.1691], ["Si", 0.125, 0.125, 0.1268], ["Si", 0.375, 0.375, 0.1268], ["Si", 0.125, 0.625, 0.1268], ["Si", 0.375, 0.875, 0.1268], ["Si", 0.625, 0.125, 0.1268], ["Si", 0.875, 0.375, 0.1268], ["Si", 0.625, 0.625, 0.1268], ["Si", 0.875, 0.875, 0.1268], ["Si", 0.9973, 0.0066, 0.0846], ["Si", 0.2517, 0.2474, 0.0843], ["Si", 0.0019, 0.5032, 0.0843], ["Si", 0.2491, 0.7558, 0.0819], ["Si", 0.4994, 0.0005, 0.084], ["Si", 0.7488, 0.2523, 0.0836], ["Si", 0.5026, 0.5008, 0.0846], ["Si", 0.7545, 0.7476, 0.0859], ["Si", 0.1327, 0.3805, 0.0437], ["Si", 0.379, 0.1276, 0.0405], ["Si", 0.1239, 0.8929, 0.0409], ["Si", 0.3871, 0.6332, 0.0421], ["Si", 0.634, 0.3851, 0.0409], ["Si", 0.8811, 0.1364, 0.0408], ["Si", 0.6344, 0.8771, 0.0453], ["Si", 0.8784, 0.6289, 0.0417], ["Si", 0.9829, 0.293, 0.9999], ["Si", 0.248, 0.0158, 0.9945], ["Si", 0.9751, 0.7854, 0.0024], ["Si", 0.2801, 0.4866, 0.0032], ["Si", 0.4866, 0.2791, 0.0016], ["Si", 0.7691, 0.9904, 0.0026], ["Si", 0.5521, 0.7231, 0.0025], ["Si", 0.7635, 0.5055, 0.9942], ["O", 0.034, 0.2689, 0.9528], ["O", 0.2281, 0.5451, 0.9609], ["O", 0.2202, 0.9972, 0.7711], ["O", 0.1066, 0.1554, 0.8817], ["Ga", 0.5671, 0.8457, 0.5074], ["O", 0.1455, 0.8729, 0.5387], ["O", 0.2253, 0.5887, 0.8692], ["Ga", 0.8118, 0.4401, 0.7258], ["O", 0.4447, 0.525, 0.9024], ["O", 0.2037, 0.0145, 0.6854], ["O", 0.6155, 0.6602, 0.8676], ["O", 0.5432, 0.2239, 0.9587], ["Ga", 0.9141, 0.5668, 0.55], ["O", 0.918, 0.5049, 0.7731], ["O", 0.9886, 0.7059, 0.5183], ["Ga", 0.8797, 0.8376, 0.4973], ["Ga", 0.4958, 0.761, 0.8397], ["Si", 0.1077, 0.4074, 0.4988], ["O", 0.7066, 0.045, 0.9604], ["O", 0.5906, 0.5425, 0.6745], ["O", 0.0701, 0.5049, 0.4608], ["Si", 0.2728, 0.7022, 0.6404], ["Si", 0.4108, 0.8661, 0.9381], ["O", 0.772, 0.9939, 0.6091], ["O", 0.5889, 0.8915, 0.8654], ["O", 0.3248, 0.83, 0.6593], ["Si", 0.7692, 0.3934, 0.9067], ["O", 0.4814, 0.2125, 0.5071], ["Si", 0.5174, 0.0227, 0.8754], ["Si", 0.5407, 0.4575, 0.7746], ["O", 0.3578, 0.6635, 0.6009], ["Ga", 0.9174, 0.4329, 0.6388], ["O", 0.4266, 0.053, 0.8381], ["Si", 0.0843, 0.559, 0.8562], ["O", 0.6832, 0.4412, 0.7627], ["O", 0.4256, 0.0568, 0.6532], ["O", 0.846, 0.7807, 0.9064], ["Si", 0.9863, 0.7369, 0.9104], ["O", 0.0429, 0.6509, 0.8195], ["O", 0.3612, 0.8709, 0.4321], ["O", 0.7459, 0.5765, 0.5474], ["Ga", 0.2911, 0.4832, 0.9133], ["Si", 0.6053, 0.4067, 0.6536], ["Si", 0.6313, 0.485, 0.5576], ["Ga", 0.3644, 0.9598, 0.7958], ["Si", 0.8969, 0.9683, 0.6348], ["Ga", 0.4845, 0.1691, 0.6883], ["O", 0.1408, 0.7759, 0.6127], ["O", 0.2051, 0.1105, 0.9578], ["O", 0.7764, 0.4981, 0.9423], ["O", 0.7187, 0.8936, 0.7462], ["Ga", 0.9192, 0.3924, 0.8172], ["O", 0.1528, 0.6165, 0.66], ["Si", 0.8406, 0.8842, 0.7747], ["Si", 0.2095, 0.0793, 0.7304], ["O", 0.8632, 0.3937, 0.8686], ["Ga", 0.7687, 0.1787, 0.6916], ["O", 0.3115, 0.2168, 0.4323], ["O", 0.9056, 0.5249, 0.6885], ["O", 0.6527, 0.368, 0.5275], ["O", 0.9177, 0.7613, 0.7596], ["O", 0.0818, 0.4196, 0.8386], ["O", 0.0941, 0.2725, 0.4756], ["O", 0.8168, 0.8684, 0.8233], ["O", 0.862, 0.2505, 0.7354], ["Si", 0.3195, 0.3045, 0.7584], ["Si", 0.1498, 0.2152, 0.9258], ["O", 0.7006, 0.2169, 0.4673], ["O", 0.3796, 0.3787, 0.9891], ["O", 0.088, 0.8181, 0.8851], ["O", 0.2368, 0.6398, 0.5346], ["O", 0.4538, 0.4476, 0.4589], ["Si", 0.4971, 0.6236, 0.702], ["O", 0.6878, 0.1328, 0.5453], ["Si", 0.7335, 0.9962, 0.5601], ["O", 0.8532, 0.9565, 0.5335], ["O", 0.6488, 0.6167, 0.9921], ["O", 0.6376, 0.4329, 0.6053], ["Si", 0.3076, 0.9748, 0.6505], ["O", 0.0845, 0.1611, 0.7339], ["Ga", 0.1359, 0.2513, 0.8376], ["O", 0.3079, 0.8929, 0.9732], ["O", 0.5251, 0.7972, 0.9595], ["O", 0.2442, 0.4043, 0.7321], ["Si", 0.5535, 0.5194, 0.87], ["Si", 0.5789, 0.8412, 0.7503], ["Ga", 0.3816, 0.328, 0.4874], ["O", 0.2497, 0.9893, 0.6037], ["O", 0.945, 0.8978, 0.4503], ["O", 0.4904, 0.32, 0.6631], ["O", 0.5452, 0.9705, 0.4705], ["O", 0.4707, 0.5589, 0.7461], ["O", 0.1134, 0.0817, 0.433], ["Si", 0.1355, 0.9081, 0.5877], ["Si", 0.3844, 0.6484, 0.5511], ["O", 0.4452, 0.9993, 0.9192], ["Si", 0.9981, 0.6412, 0.7713], ["O", 0.7696, 0.2601, 0.9299], ["O", 0.4355, 0.7551, 0.5212], ["O", 0.2567, 0.2595, 0.8006], ["O", 0.5768, 0.7528, 0.7906], ["Ga", 0.2173, 0.5524, 0.7108], ["O", 0.9133, 0.8349, 0.6566], ["O", 0.2408, 0.3238, 0.9095], ["O", 0.8716, 0.8883, 0.9899], ["O", 0.0134, 0.9827, 0.6021], ["O", 0.3694, 0.7765, 0.9012], ["O", 0.6391, 0.4077, 0.8832], ["O", 0.7316, 0.3472, 0.6756], ["O", 0.4641, 0.3317, 0.7653], ["O", 0.9404, 0.5865, 0.6065], ["O", 0.619, 0.1246, 0.8875], ["O", 0.7282, 0.779, 0.4761], ["Ga", 0.2353, 0.7674, 0.868], ["O", 0.027, 0.735, 0.9588], ["O", 0.4739, 0.9447, 0.7539], ["O", 0.8989, 0.091, 0.6661], ["O", 0.1175, 0.639, 0.7432], ["O", 0.626, 0.8973, 0.5555], ["O", 0.5108, 0.4961, 0.8222], ["O", 0.3364, 0.8043, 0.8228], ["O", 0.8671, 0.3783, 0.4378], ["Ga", 0.0599, 0.2089, 0.6461], ["O", 0.6282, 0.1173, 0.708], ["Si", 0.9569, 0.1579, 0.7604], ["O", 0.9985, 0.5925, 0.8952], ["O", 0.0114, 0.4366, 0.5353], ["Ga", 0.7371, 0.7988, 0.8658], ["Ga", 0.0019, 0.698, 0.6437], ["Si", 0.6587, 0.1633, 0.9343], ["O", 0.9125, 0.0175, 0.7663], ["O", 0.6089, 0.6203, 0.4355], ["O", 0.5528, 0.7581, 0.7083], ["O", 0.4913, 0.5401, 0.5493], ["O", 0.3571, 0.6181, 0.6813], ["O", 0.176, 0.7531, 0.466], ["Si", 0.1427, 0.7395, 0.5146], ["O", 0.877, 0.3946, 0.0006], ["Si", 0.6291, 0.2286, 0.5124], ["O", 0.9801, 0.2334, 0.8043], ["O", 0.3287, 0.179, 0.727], ["O", 0.2511, 0.3988, 0.5119]]}, "structure_after_r2scan": {"lattice_angstrom": [[10.88, 0.0, 0.0], [0.0, 10.88, 0.0], [0.0, 0.0, 32.175]], "sites_fractional": [["Si", 0.0044, 0.9859, 0.4155], ["Si", 0.1547, 0.2195, 0.4318], ["Si", 0.9769, 0.4672, 0.4215], ["Si", 0.2514, 0.7725, 0.4212], ["Si", 0.4788, 0.9588, 0.4262], ["Si", 0.7638, 0.2699, 0.4243], ["Si", 0.5104, 0.5117, 0.4191], ["Si", 0.711, 0.7224, 0.4256], ["Si", 0.1075, 0.3588, 0.3776], ["Si", 0.3836, 0.1279, 0.3917], ["Si", 0.1254, 0.8695, 0.3725], ["Si", 0.3611, 0.6205, 0.3817], ["Si", 0.6272, 0.375, 0.3791], ["Si", 0.8639, 0.1189, 0.382], ["Si", 0.6164, 0.8654, 0.3798], ["Si", 0.8723, 0.6262, 0.386], ["Si", 0.9866, 0.2372, 0.3362], ["Si", 0.2571, 0.0088, 0.3401], ["Si", 0.9932, 0.7419, 0.3377], ["Si", 0.2427, 0.4915, 0.3393], ["Si", 0.4975, 0.2475, 0.3407], ["Si", 0.743, 0.9943, 0.3389], ["Si", 0.491, 0.7418, 0.3379], ["Si", 0.7531, 0.5024, 0.3389], ["Si", 0.125, 0.125, 0.2959], ["Si", 0.375, 0.375, 0.2959], ["Si", 0.125, 0.625, 0.2959], ["Si", 0.375, 0.875, 0.2959], ["Si", 0.625, 0.125, 0.2959], ["Si", 0.875, 0.375, 0.2959], ["Si", 0.625, 0.625, 0.2959], ["Si", 0.875, 0.875, 0.2959], ["Si", 0.0, 0.0, 0.2536], ["Si", 0.25, 0.25, 0.2536], ["Si", 0.0, 0.5, 0.2536], ["Si", 0.25, 0.75, 0.2536], ["Si", 0.5, 0.0, 0.2536], ["Si", 0.75, 0.25, 0.2536], ["Si", 0.5, 0.5, 0.2536], ["Si", 0.75, 0.75, 0.2536], ["Si", 0.125, 0.375, 0.2113], ["Si", 0.375, 0.125, 0.2113], ["Si", 0.125, 0.875, 0.2113], ["Si", 0.375, 0.625, 0.2113], ["Si", 0.625, 0.375, 0.2113], ["Si", 0.875, 0.125, 0.2113], ["Si", 0.625, 0.875, 0.2113], ["Si", 0.875, 0.625, 0.2113], ["Si", 0.0, 0.25, 0.1691], ["Si", 0.25, 0.0, 0.1691], ["Si", 0.0, 0.75, 0.1691], ["Si", 0.25, 0.5, 0.1691], ["Si", 0.5, 0.25, 0.1691], ["Si", 0.75, 0.0, 0.1691], ["Si", 0.5, 0.75, 0.1691], ["Si", 0.75, 0.5, 0.1691], ["Si", 0.125, 0.125, 0.1268], ["Si", 0.375, 0.375, 0.1268], ["Si", 0.125, 0.625, 0.1268], ["Si", 0.375, 0.875, 0.1268], ["Si", 0.625, 0.125, 0.1268], ["Si", 0.875, 0.375, 0.1268], ["Si", 0.625, 0.625, 0.1268], ["Si", 0.875, 0.875, 0.1268], ["Si", 0.9989, 0.0045, 0.0844], ["Si", 0.2522, 0.2478, 0.0843], ["Si", 0.0035, 0.5006, 0.0839], ["Si", 0.2506, 0.755, 0.0819], ["Si", 0.5002, 0.9995, 0.0841], ["Si", 0.7513, 0.2503, 0.0835], ["Si", 0.5037, 0.5004, 0.0841], ["Si", 0.7553, 0.7458, 0.0856], ["Si", 0.1348, 0.38, 0.0425], ["Si", 0.3811, 0.1288, 0.0411], ["Si", 0.1252, 0.8903, 0.0404], ["Si", 0.3884, 0.6332, 0.0415], ["Si", 0.6358, 0.3824, 0.0413], ["Si", 0.8825, 0.1343, 0.0405], ["Si", 0.6346, 0.8763, 0.0455], ["Si", 0.88, 0.6264, 0.0415], ["Si", 0.9857, 0.2889, 0.9989], ["Si", 0.2522, 0.0163, 0.9958], ["Si", 0.9764, 0.783, 0.0017], ["Si", 0.2843, 0.4855, 0.0022], ["Si", 0.49, 0.2763, 0.0013], ["Si", 0.7706, 0.9873, 0.0028], ["Si", 0.556, 0.7212, 0.0022], ["Si", 0.764, 0.4993, 0.9929], ["O", 0.0369, 0.2604, 0.9523], ["O", 0.2344, 0.5436, 0.9596], ["O", 0.2293, 0.9831, 0.7676], ["O", 0.1154, 0.1515, 0.8808], ["Ga", 0.5703, 0.8342, 0.5061], ["O", 0.1483, 0.8646, 0.5354], ["O", 0.2303, 0.5788, 0.866], ["Ga", 0.8175, 0.428, 0.7234], ["O", 0.4498, 0.517, 0.8987], ["O", 0.2086, 0.005, 0.682], ["O", 0.6233, 0.6489, 0.8634], ["O", 0.5452, 0.2198, 0.9582], ["Ga", 0.9126, 0.5583, 0.5488], ["O", 0.921, 0.4919, 0.7713], ["O", 0.9891, 0.698, 0.517], ["Ga", 0.8823, 0.8302, 0.4952], ["Ga", 0.5107, 0.7483, 0.8329], ["Si", 0.1062, 0.4, 0.498], ["O", 0.7069, 0.0403, 0.9607], ["O", 0.5934, 0.5332, 0.6703], ["O", 0.0675, 0.5, 0.4608], ["Si", 0.2739, 0.6934, 0.6376], ["Si", 0.4114, 0.8578, 0.9391], ["O", 0.777, 0.9921, 0.6059], ["O", 0.5938, 0.8793, 0.8623], ["O", 0.3284, 0.8206, 0.6557], ["Si", 0.77, 0.3859, 0.9046], ["O", 0.48, 0.2029, 0.503], ["Si", 0.5209, 0.0099, 0.873], ["Si", 0.5437, 0.4487, 0.7706], ["O", 0.3565, 0.6505, 0.5981], ["Ga", 0.9303, 0.423, 0.6379], ["O", 0.4349, 0.0451, 0.8348], ["Si", 0.0874, 0.5485, 0.8556], ["O", 0.6859, 0.4313, 0.7589], ["O", 0.4312, 0.0458, 0.6502], ["O", 0.8525, 0.7689, 0.9039], ["Si", 0.9937, 0.7279, 0.9092], ["O", 0.0354, 0.6372, 0.8196], ["O", 0.3596, 0.8691, 0.4328], ["O", 0.7449, 0.5656, 0.5444], ["Ga", 0.2963, 0.4807, 0.912], ["Si", 0.61, 0.3966, 0.6504], ["Si", 0.6308, 0.4734, 0.5545], ["Ga", 0.3728, 0.9499, 0.7932], ["Si", 0.9021, 0.9644, 0.6313], ["Ga", 0.4907, 0.1578, 0.6852], ["O", 0.1428, 0.7677, 0.6094], ["O", 0.2116, 0.1059, 0.9573], ["O", 0.7704, 0.4902, 0.9409], ["O", 0.728, 0.8801, 0.741], ["Ga", 0.9241, 0.3809, 0.8158], ["O", 0.1523, 0.6143, 0.6591], ["Si", 0.8467, 0.8723, 0.7712], ["Si", 0.2152, 0.0673, 0.7274], ["O", 0.868, 0.3906, 0.8675], ["Ga", 0.7754, 0.1708, 0.6876], ["O", 0.31, 0.2141, 0.4311], ["O", 0.9113, 0.5153, 0.687], ["O", 0.6517, 0.3567, 0.5244], ["O", 0.9254, 0.7492, 0.7572], ["O", 0.0857, 0.409, 0.8376], ["O", 0.0897, 0.2667, 0.474], ["O", 0.8181, 0.8577, 0.8196], ["O", 0.8673, 0.2396, 0.7327], ["Si", 0.3227, 0.2939, 0.7547], ["Si", 0.1555, 0.211, 0.9253], ["O", 0.7001, 0.207, 0.4643], ["O", 0.3857, 0.3785, 0.9891], ["O", 0.093, 0.8068, 0.8825], ["O", 0.2369, 0.6302, 0.5314], ["O", 0.451, 0.4442, 0.4579], ["Si", 0.4995, 0.6139, 0.6976], ["O", 0.6842, 0.1207, 0.5418], ["Si", 0.7365, 0.9874, 0.5573], ["O", 0.8572, 0.9513, 0.5306], ["O", 0.6522, 0.6129, 0.9925], ["O", 0.6384, 0.4198, 0.6018], ["Si", 0.312, 0.9655, 0.647], ["O", 0.0903, 0.1484, 0.7321], ["Ga", 0.1406, 0.2418, 0.8352], ["O", 0.3232, 0.8961, 0.9775], ["O", 0.5321, 0.7941, 0.9589], ["O", 0.2486, 0.3912, 0.7269], ["Si", 0.5575, 0.5096, 0.8661], ["Si", 0.5878, 0.8295, 0.7451], ["Ga", 0.3802, 0.321, 0.4854], ["O", 0.2554, 0.9792, 0.6], ["O", 0.9472, 0.8922, 0.4483], ["O", 0.4961, 0.3094, 0.6609], ["O", 0.5478, 0.9618, 0.4703], ["O", 0.4739, 0.5497, 0.7419], ["O", 0.115, 0.0768, 0.4317], ["Si", 0.1393, 0.9004, 0.5844], ["Si", 0.3843, 0.6367, 0.5483], ["O", 0.4427, 0.9842, 0.9151], ["Si", 0.0017, 0.6276, 0.7704], ["O", 0.7702, 0.2528, 0.9279], ["O", 0.4374, 0.7449, 0.5195], ["O", 0.2584, 0.2508, 0.797], ["O", 0.5893, 0.7369, 0.7846], ["Ga", 0.2197, 0.5429, 0.7084], ["O", 0.9167, 0.8311, 0.6531], ["O", 0.246, 0.321, 0.911], ["O", 0.871, 0.8839, 0.9895], ["O", 0.0185, 0.9765, 0.5986], ["O", 0.3553, 0.7589, 0.9086], ["O", 0.6426, 0.3973, 0.8792], ["O", 0.7375, 0.3391, 0.6723], ["O", 0.4667, 0.3228, 0.7622], ["O", 0.9397, 0.5784, 0.6052], ["O", 0.6201, 0.1121, 0.8873], ["O", 0.7309, 0.7718, 0.4744], ["Ga", 0.244, 0.7564, 0.8681], ["O", 0.03, 0.7338, 0.9582], ["O", 0.484, 0.9328, 0.7519], ["O", 0.907, 0.0863, 0.6625], ["O", 0.1272, 0.6216, 0.7454], ["O", 0.6346, 0.8819, 0.5539], ["O", 0.5143, 0.4894, 0.8182], ["O", 0.3495, 0.7967, 0.8241], ["O", 0.8658, 0.3748, 0.4376], ["Ga", 0.0695, 0.2047, 0.641], ["O", 0.6357, 0.1072, 0.7042], ["Si", 0.9617, 0.147, 0.7578], ["O", 0.0097, 0.5814, 0.8966], ["O", 0.0111, 0.4286, 0.5348], ["Ga", 0.7446, 0.7885, 0.8634], ["Ga", 0.003, 0.6933, 0.6406], ["Si", 0.6593, 0.1564, 0.9335], ["O", 0.9172, 0.0065, 0.7638], ["O", 0.6071, 0.6174, 0.4347], ["O", 0.5548, 0.749, 0.7034], ["O", 0.4902, 0.5277, 0.5467], ["O", 0.3585, 0.608, 0.6778], ["O", 0.1736, 0.7448, 0.4633], ["Si", 0.1426, 0.7304, 0.5121], ["O", 0.8789, 0.3907, 0.9984], ["Si", 0.627, 0.2176, 0.5092], ["O", 0.984, 0.2223, 0.8022], ["O", 0.3341, 0.167, 0.7244], ["O", 0.2498, 0.3894, 0.5104]]}, "definitions": "The barrier for holes is the channel's valence edge less the insulator's, and that for electrons is the insulator's conduction edge less the channel's. By our own rule, the glass's valence edge passes over one filled level for every 20 anions, which in oxides usually puts it 0.2 to 0.7 eV under the highest, and with nitrogen can put it further. Its conduction edge passes over up to as many empty levels that are spread over fewer than ten atoms.", "run_times": ["r²SCAN and HSE06 on the channel's crystal in our DFT code (8 atoms): 26 s on 16 vCPUs (Intel Xeon).", "melt, quench and vibrations of the glass with PET-MAD, 6 runs (112 atoms): 2,393 to 4,398 s each on 4 vCPUs (AMD EPYC).", "r²SCAN relaxation of the glass in our DFT code, 6 runs (112 atoms): 117 to 2,294 s each on 16 vCPUs (AMD EPYC, Intel Xeon).", "levels of the glass in our DFT code, once with HSE06 and twice with dielectric-dependent PBE0, 6 runs (112 atoms): 257 to 358 s each on 16 vCPUs (AMD EPYC).", "melt and quench of the insulator on the channel with PET-MAD, 10 runs (230 atoms): 650 to 1,259 s each on 16 vCPUs (AMD EPYC, Intel Xeon).", "r²SCAN relaxation of the stack in our DFT code, 10 runs (230 atoms): 175 to 527 s each on 16 vCPUs (AMD EPYC, Intel Xeon)."]}